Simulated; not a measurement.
{"formula": "Cs2USb2S6", "space_group": "C2/m", "property": "effective masses", "method": {"name": "r²SCAN+rVV10 without spin–orbit coupling or phonons, as the bare bands' conductivity masses, averaged over each edge's carriers at 300 K", "program": "The DFT code and BoltzTraP2 26.3.1"}, "notes": ["A carrier's mass is the harmonic mean over directions.", "The distance to the next band is the least at one k-point, among the states within 0.1 eV of the edge.", "A density-of-states mass gives the effective density of states at 300 K, and can lie under the conductivity mass where a band isn't parabolic.", "Values are capped at 50 mₑ. A heavier mass is only rough, and the interpolation's noise can make it far too light.", "In reality an actinide's 5f bands are much changed by spin–orbit coupling and by correlation, which are left out, so the figures for any edge that is made of them are only a rough guide.", "Coordinates of k are in the reciprocal axes of the conventional cell.", "The remaining notes are on the crystal's structure and ground state.", "Without spin–orbit coupling, a narrow gap in r²SCAN+rVV10 of a compound of Sb, Te, Hg or Tl can be too wide as well as too narrow.", "With spin–orbit coupling a gap in r²SCAN+rVV10 is usually too narrow, so it needn't be nearer the real one than the gap without."], "caution": "Some of these results are doubtful; see the notes after them.", "structure": {"cell": {"a": 15.414, "b": 7.14, "c": 7.533, "beta": 117.29}, "sites": [["Cs", "4i", 0.2424, 0, 0.7738], ["U", "2a", 0, 0, 0], ["Sb", "4i", 0.4558, 0, 0.6317], ["S", "4i", 0.1658, 0, 0.2611], ["S", "8j", 0.065, 0.2541, 0.8323]], "relaxed_in": "r²SCAN+rVV10", "starting_structure": "a calculated one from the Alexandria database"}, "values": {"electron_mass_mₑ": "over 50", "electron_masses_by_direction_mₑ": {"at 6° from c": "over 50", "along b": "over 50", "at 6° from the normal to the bc plane": "over 50"}, "electron_density_of_states_mass_mₑ": 26, "effective_density_of_conduction_states_at_300_K_per_cm3": 3.2e+21, "conduction_bottom_at": "Γ", "distance_to_the_next_conduction_band_eV": 0.05, "hole_mass_mₑ": 1.7, "hole_masses_by_direction_mₑ": {"along b": 1.1, "along c": 1.2, "normal to the bc plane": 18}, "hole_density_of_states_mass_mₑ": 2.9, "effective_density_of_valence_states_at_300_K_per_cm3": 1.2e+20, "valence_top_at": "zone-boundary point k = (0.5, 0.5, 0)", "distance_to_the_next_valence_band_eV": 0.49}, "ground_state": {"method": "r²SCAN+rVV10", "program": "dft", "energy_above_hull_meV_per_atom": 138, "magnetic_order": "none"}, "notes_on_the_results": {"notes": ["Electrons, whose edge lies at Γ: 100 mₑ at 6° from c, 120 along b and 580 at 6° from the normal to the bc plane, with a harmonic mean of 150. Their density-of-states mass, with all bands and valleys, is 25.5 mₑ. At the edge's own wavevector, the next band lies 0.12 eV higher. Among the states within 0.1 eV of the edge, that vertical distance falls to about 0.05 eV.", "HSE06 puts the conduction bottom at zone-boundary point k = (0.5, 0.5, −0.5), so the electrons' masses may differ from these.", "With spin–orbit coupling the conduction bottom is at the zone-boundary point k = (0.5, 0.5, −0.5), so the electrons' masses may differ from these.", "The gap of these bands, 0.84 eV, is well under HSE06's with spin–orbit coupling, 1.49, so their edges may be other states than the real ones, or have other shapes."], "on_the_method": {"known_error": "We have no test on bands as narrow as its electrons', whose masses depend strongly on the functional, and whose real carriers often hop as small polarons."}}, "run_times": {"this_property": ["r²SCAN+rVV10 single point with band energies, 5 runs (11 atoms, 72 k-points): from 8 s (bands at 260 k-points) to 28 s (bands at 320 k-points) on 16 vCPUs, summing to 66 s.", "BoltzTraP2, band interpolation and Boltzmann transport (11 atoms, 6 bands, 554 irreducible k-points): 7 s on 4 vCPUs (AMD EPYC).", "Together these used 18 vCPU-minutes."]}}